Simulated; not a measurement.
{"formula": "TiO2", "space_group": "I4_1/amd", "property": "a dopant's or impurity's charge states, levels and formation energy", "of": {"defect": "interstitial Zn"}, "series": ["Guests between the atoms in TiO2 (I4_1/amd)", "Zn between the atoms in different crystals"], "results": {"r²SCAN": {"method": {"name": "r²SCAN supercell at one k-point, searched from several starting structures in PBEsol, corrected for its size, and set against HSE06's band edges, with the energies of the states that are stable or nearly so from a larger supercell of 144 atoms", "program": "VASP 6.6.1 for the supercells and the alignment of the band edges, and our DFT code for the host's permittivities, gap in HSE06 and competing phases, with our own scripts for the search, the relaxations and the size correction", "known_error": "As it's run here, against 10 measured levels of interstitials (all in Si or Ge), this method was 0.08 eV off on average, or 7% of the gap (18% at worst), where guessing mid-gap is 27% off. Any that it didn't find in the gap (2) count as at its edge. That passed our mark. The tests of the method as it's run here weren't blind: the calculation, and our rules for which values count, were refined after results on those cases had been seen, though nothing was fitted to them. Formation energies were checked only for 8 interstitial 3d metals in Si, and were 0.43 eV (16%) from measured ones on average, and mostly too low.", "formation_energies": "They are VASP's, all lowered by 0.16 eV, which is our DFT code's difference from it on single points at a charge of +2, each with its own elements. That is because VASP's PAW files here are lighter."}, "values": {"host_band_gap_in_HSE06_eV": 3.63, "stable_charges": [2, 1, 0], "further_charges_may_be_stable": true, "transition_levels": [{"charges": "+2/+1", "rests_on": "a hydrogen-like model with r²SCAN's band mass", "above_valence_band_eV": 3.62, "below_conduction_band_eV": 0.02, "kind": "shallow donor"}, {"charges": "+1/0", "rests_on": "a hydrogen-like model with r²SCAN's band mass", "above_valence_band_eV": 3.63, "below_conduction_band_eV": 0.0, "kind": "shallow donor"}], "formation_energy_with_fermi_level_at_valence_band_top_eV": {"+2": -5.69, "+1": -2.08, "0": 1.55}, "formation_energy_with_fermi_level_in_mid_gap_eV": -2.06, "growth_for_these_energies": {"favours_the_defect": "most", "chemical_potentials_from_elements_at_0_K_eV": {"Zn": 0.0}, "in_equilibrium_with": ["elemental Zn"]}}, "bader_charges": {"method": "Bader's partition of r²SCAN's density in our DFT code, on VASP's structures and spins, in units of e. They are usually much smaller than formal charges.", "by_the_cell's_charge": {"+2": {"guest": 1.32, "nearest_neighbours": [{"element": "O", "count": 5, "mean_charge": -1.25, "in_the_perfect_crystal": -1.19}]}}}, "second_code": {"method": "Our DFT code repeated the stable states in r²SCAN as single points on VASP's structures and spins, with its own PAW files and its own energies of the elements. It then searched each for a lower electronic state, with the spin free and the atoms held. The structures, the band edges, any change in a larger supercell and any hydrogen-like estimate are taken from the first calculation, so those aren't checked.", "formation_energy_from_the_elements_in_mid_gap": {"VASP_eV": -1.9, "dft_eV": -2.06, "difference_as_percent": -8.4}, "search_by_charge": {"+2": "It found no state more than 0.05 eV lower."}}}, "HSE06": {"method": {"name": "HSE06 supercell at one k-point, with the atoms relaxed from where r²SCAN left them after a search in PBEsol, and corrected for its size, with r²SCAN's changes of energy in a larger supercell of 144 atoms", "program": "Our DFT code, after the semilocal runs in VASP 6.6.1, with our own scripts for the search, the relaxations and the size correction", "known_error": "As it's run here, against 9 measured levels of interstitials (all in Si or Ge), this method was 0.13 eV off on average, or 12% of the gap (28% at worst), where guessing mid-gap is 26% off. Any that it didn't find in the gap (2) count as at its edge. That missed our pass mark, since it lacked over a fifth of the levels. It gave no value for 1 more. The tests of the method as it's run here weren't blind: the calculation, and our rules for which values count, were refined after results on those cases had been seen, though nothing was fitted to them."}, "values": {"host_band_gap_eV": 3.67, "stable_charges": [2, 1, 0], "further_charges_may_be_stable": true, "transition_levels": [{"charges": "+2/+1", "rests_on": "a hydrogen-like model with r²SCAN's band mass", "above_valence_band_eV": 3.65, "below_conduction_band_eV": 0.02, "kind": "shallow donor"}, {"charges": "+1/0", "rests_on": "a hydrogen-like model with r²SCAN's band mass", "above_valence_band_eV": 3.67, "below_conduction_band_eV": 0.0, "kind": "shallow donor"}]}}, "DD-RSH-CAM": {"method": {"name": "DD-RSH-CAM supercell at one k-point, with the atoms relaxed from where r²SCAN left them after a search in PBEsol, and corrected for its size, with r²SCAN's changes of energy in a larger supercell of 144 atoms", "program": "Our DFT code, after the semilocal runs in VASP 6.6.1, with our own scripts for the search, the relaxations and the size correction", "known_error": "As it's run here, against 9 measured levels of interstitials (all in Si or Ge), this method was 0.23 eV off on average, or 20% of the gap (54% at worst), and mostly too high, where guessing mid-gap is 26% off. Any that it didn't find in the gap (2) count as at its edge. That missed our pass mark, since it lacked over a fifth of the levels. It gave no value for 1 more. The tests of the method as it's run here weren't blind: the calculation, and our rules for which values count, were refined after results on those cases had been seen, though nothing was fitted to them."}, "values": {"host_band_gap_eV": 4.66, "stable_charges": [2, 1, 0], "further_charges_may_be_stable": true, "transition_levels": [{"charges": "+2/+1", "above_valence_band_eV": 4.23, "below_conduction_band_eV": 0.43}, {"charges": "+1/0", "above_valence_band_eV": null, "below_conduction_band_eV": null}], "capture_of_a_carrier": {"charge_before": 1, "captures": "hole", "zero_phonon_line_eV": 4.23, "relaxation_energy_eV": 0.94, "mean_phonon_energy_meV": 94, "huang_rhys_factor": 10.0, "classical_barrier_to_nonradiative_capture_eV": 2.89, "emission_peak_if_radiative_eV": 3.29, "emission_width_at_300_K_eV": 0.72}}}}, "agreement": "The functionals r²SCAN, HSE06 and DD-RSH-CAM agree that this defect can turn positive (a donor level), and that it is stable at a charge of +2, +1 and 0. A level counts here however deep it is, and needn't dope the crystal. Further charges may be stable in each. Of the levels that can be compared, (+2/+1) differs most: r²SCAN, HSE06 and DD-RSH-CAM put it 100%, 99% and 91% of the way up their gaps, and differ by 9% of the gap. In r²SCAN and HSE06 it is taken as shallow, with a hydrogen-like model's depth. Levels that aren't settled in DD-RSH-CAM are left out of this comparison, and may differ more. These results aren't independent: the hybrids start from r²SCAN's structures and spins, or from each other's, and try no other charge, and r²SCAN takes HSE06's band edges.", "formation_energy_from_the_elements_in_mid_gap": {"about": "The guest comes from its element at 0 K, and any atom that it replaces returns to its own, so no compound limits their chemical potentials. The Fermi level is in the middle of HSE06's gap, and each method has its own lowest charge there. The elements have r²SCAN's structures and magnetic orders in each method, but for weak moments and moves worth under 0.05 eV, and any change that r²SCAN found in a larger supercell is added in each. Unless it's noted otherwise, the r²SCAN and rev-vdW-DF2 values are VASP's, shifted by our DFT code's difference from it on single points in r²SCAN. The HSE06 value comes from the same code and supercells as its levels, with no dispersion forces. The rev-vdW-DF2 value comes from single points in VASP on r²SCAN's structures and spins, at each charge within 0.5 eV of the lowest in r²SCAN. HSE06's and rev-vdW-DF2's formation energies haven't been checked against measurements.", "r²SCAN": {"program": "VASP, shifted towards our DFT code", "charge": 2, "energy_eV": -2.06}, "HSE06": {"program": "our DFT code", "charge": 2, "energy_eV": -2.29, "by_charge_with_fermi_level_at_valence_band_top_eV": {"+2": -5.96}}, "rev-vdW-DF2": {"program": "VASP, shifted towards our DFT code", "charge": 2, "energy_eV": -1.7}, "agreement": {"on_the_sign": "they agree", "spread_eV": 0.59, "spread_as_percent_of_the_mean_size": 29}}, "explaining_quantities": {"about": "These are for the first supercell, and the charges that came out stable, except those whose energy is only an estimate. Each functional relaxes from the last one's structure, and stops once it's predicted to gain under 8 meV more (16 in r²SCAN, after its first step), so distances may be a few hundredths of an Å off its own minimum, or still the last one's. One k-point can split bonds that should be equal, by as much as 6% for a soft centre in a narrow gap, and so a splitting of that size doesn't show a real distortion. A guest's move off its site may be false too. Orbitals are Kohn–Sham ones at the supercell's one k-point, which misses the band edges, and count from that functional's own valence-band top with no correction for the cell's charge, so they aren't transition levels. The nearest atoms needn't all be bonded.", "host_band_edges_on_r²SCAN's_structure_with_the_mean_potentials_aligned": {"r²SCAN": {"valence_band_top_eV": 0.0, "conduction_band_bottom_eV": 2.51}, "HSE06": {"valence_band_top_eV": -0.63, "conduction_band_bottom_eV": 3.0}}, "host_static_permittivity_in_r²SCAN_principal_values": [27.2, 58.1, 58.1], "r²SCAN": {"moments_and_shares": "within VASP's atomic spheres", "by_charge": {"+2": {"no_atom_moved_in_this_functional": true, "nearest_atoms_Å": {"O": [1.96, 1.97, 2.0, 2.0, 2.16]}, "largest_move_of_a_host_atom_Å": 0.15, "the_cell's_moment_μB": 0, "highest_filled_orbital": {"eV": 0.09, "percent_on_the_guest": 20}, "lowest_empty_orbital": {"eV": 2.94, "percent_on_the_guest": 0}}}}, "HSE06": {"moments_and_shares": "Hirshfeld's and Voronoi's, in our DFT code", "by_charge": {"+2": {"nearest_atoms_Å": {"O": [1.95, 1.95, 2.0, 2.0, 2.18]}, "largest_move_of_a_host_atom_Å": 0.15, "the_cell's_moment_μB": 0, "highest_filled_orbital": {"eV": 0.08, "percent_on_the_guest": 12}, "lowest_empty_orbital": {"eV": 4.16, "percent_on_the_guest": 0}}}}, "DD-RSH-CAM": {"moments_and_shares": "Hirshfeld's and Voronoi's, in our DFT code", "by_charge": {"+2": {"nearest_atoms_Å": {"O": [1.94, 1.94, 1.99, 2.0, 2.19]}, "largest_move_of_a_host_atom_Å": 0.15, "the_cell's_moment_μB": 0, "highest_filled_orbital": {"eV": -0.05, "percent_on_the_guest": 3}, "lowest_empty_orbital": {"eV": 5.13, "percent_on_the_guest": 0}}, "+1": {"nearest_atoms_Å": {"O": [1.95, 1.95, 1.99, 1.99, 2.19]}, "largest_move_of_a_host_atom_Å": 0.18, "the_cell's_moment_μB": 1, "moment_on_the_guest_μB": 0.0, "highest_filled_orbital": {"eV": 2.74, "percent_on_the_guest": 0}, "lowest_empty_orbital": {"eV": 5.17, "percent_on_the_guest": 0}}}}}, "structure": {"host": {"relaxed_in": "r²SCAN", "relaxed_by": "our DFT code", "origin_choice": 2, "cell": {"a": 3.778, "c": 9.58}, "sites": [["Ti", "4a", 0, 0.75, 0.125], ["O", "8e", 0, 0.25, 0.0823]], "starting_structure": "a measured one from the Crystallography Open Database"}, "defect_in_r²SCAN": {"supercell_vectors_Å": [[0.0, 0.0, 9.58], [-7.555, 7.555, 0.0], [-9.444, -1.889, 4.79]], "the_16_nearest_atoms_from_the_guest_by_charge_Å": {"+2": [["O", 1.96, 0.0, 0.13], ["O", -1.96, -0.01, 0.13], ["O", 0.0, 1.79, 0.9], ["O", 0.01, -1.79, 0.9], ["O", 0.01, -0.01, -2.16], ["Ti", -1.99, 0.0, -1.91], ["Ti", 2.01, -0.01, -1.91], ["Ti", 1.98, 1.98, 0.53], ["Ti", -1.97, -2.0, 0.52], ["Ti", -2.0, 1.97, 0.54], ["Ti", 2.01, -1.98, 0.54], ["O", -1.89, -1.9, -1.45], ["O", -1.91, 1.88, -1.45], ["O", 1.92, 1.89, -1.45], ["O", 1.94, -1.89, -1.45], ["O", 0.02, -0.01, 3.35]]}}}, "notes": {"on all the methods": ["Charges from +2 to 0 were calculated, in a supercell of 72 atoms whose images lie 9.6 Å apart. There, at one mean-value k-point, away from Γ, VASP relaxed twelve defect structures with PBEsol, and then, with r²SCAN, the best at each charge that the defect held. A relaxation stops, often at its first step in the second functional, once it is predicted to gain under 4 meV more in the first or 8 meV in the second (16 after its first step), and that gain is counted. One that runs out of steps may have up to 50 meV left. The size correction (after Kumagai and Oba) uses a static permittivity of 27 to 58 by axis. Of the structures in PBEsol, 4 began from random places, at a charge of +2. Where PBEsol left other forms near the best there, the lowest few were relaxed in r²SCAN too. That stage found no clearly lower state that is counted.", "Only its likeliest places and some random ones were calculated, so a lower one may have been missed.", "A guest that takes a host atom's site, and leaves that atom between the others, can count as this defect too, but the search often misses such forms. The values aren't compared with those of the two as separate defects, which may cost less.", "Only the nearest neighbours are listed, so longer bonds may be left out.", "Every value leaves out spin–orbit coupling, which in r²SCAN hardly changes the host's gap.", "The host was relaxed with its symmetry kept. On a coarser k-mesh that both codes took, VASP's gap with the supercell's PAW files differs from our DFT code's in HSE06 by −0.082 eV (−2.3%), and in DD-RSH-CAM by −0.095 eV (−2.1%). The conduction-band bottom is set by our DFT code's gap, so depths below it from VASP's cells would change by as much against VASP's own.", "DD-RSH-CAM's share of exact exchange comes from the electronic permittivity in r²SCAN, and wasn't made self-consistent. Fitted to the screening in the random-phase approximation on r²SCAN's bands, its inverse range is 1.39 Å⁻¹.", "The search can still miss a lower structure. In 91 settled defects of a random sample, twelve further random starting structures at each charge that they held lowered the least energy at some Fermi level by over 0.1 eV in 11, in r²SCAN's first supercell. The median of those falls was 0.4 eV (17% of the gap), and the largest 1.9 eV. Counting unstable charges too, 27 of 424 states fell by over 0.1 eV. This record's values include no such further random structures.", "To scale any error here, 0.1 eV is 2.8% of this crystal's gap in HSE06. The tests and other runs of ours that the methods' notes cite mostly used earlier builds of the programs."], "on r²SCAN": ["Aligned by the mean electrostatic potential, HSE06's valence-band top lies 0.63 eV below r²SCAN's, and its conduction-band bottom 0.49 eV above r²SCAN's, whose gap is 2.51 eV with the supercell's settings. Unless it is said below, a deep level stays put while those edges move, so its depth changes by that edge's shift.", "With r²SCAN, VASP also relaxed the states that are stable or nearly so in a larger supercell, of 144 atoms whose images lie 12.2 Å apart, and corrected them likewise. That changed their energies by −0.01 eV at +2. The results include those changes, while the structures are the first cell's. Any other charge takes the change of the nearest one that was repeated. Counting from the valence-band top, the first cell alone gave (+2/+1) shallow, about 0.017 eV from the conduction-band bottom by a hydrogen-like model; (+1/0) shallow, under 0.01 eV from the conduction-band bottom by a hydrogen-like model.", "The level (+2/+1) is shallow: no deeper state of its electron was found by a search that began in PBEsol, and a hydrogen-like model with a calculated band mass of 0.63 free-electron masses binds it by roughly 0.017 eV. The level (+1/0) is shallow: no deeper state of its electron was found by a search that began in PBEsol, and a hydrogen-like model with a calculated band mass of 0.63 free-electron masses binds it by under 0.01 eV.", "At a charge of +2, it has 5 O at 1.96 to 2.16 Å.", "No run was made at a negative charge, since the search stops where PBEsol shows no level of the defect's own for more electrons, so such a state isn't ruled out.", "With the Fermi level less than 2.85 eV above the valence-band top its energy is below zero, so it would form until it had pushed the Fermi level back.", "In such a compound of Ti, HSE06's gap may be too wide as well as too narrow, and the levels' depths err with it. The edges' error also passes into the formation energies of charged states, and of those with a shallow or localised carrier.", "The chemical potentials rest on energies at 0 K in r²SCAN, by our DFT code, of the elements, the host and any competing phases, each relaxed within its symmetry and searched for lower magnetic states in small cells. Those phases were picked from lists of known and predicted crystals by earlier calculations and learned potentials' estimates, so one may have been missed. Unmeasured cells that seem to be only the host with a little of the guest weren't counted."], "on HSE06": ["Our DFT code then relaxed the perfect cell and two of the defect's structures in HSE06, on the same lattice. The perfect cell's atoms moved by up to 0.01 Å, which gained 0.06 eV, and the defect's structures were given the same moves beforehand. The valence-band top and the gap of 3.67 eV are HSE06's by our DFT code for the crystal's own cell, whose atoms were relaxed likewise, but on a k-mesh and with its symmetry kept. That widened the gap by 0.04 eV.", "At each structure's end our DFT code searched for a lower electronic state, with the net spin free. The atoms were held in that search, so it can miss a state that is lower only once they have moved. For the states that count it found none more than 0.03 eV lower.", "With r²SCAN, VASP also relaxed the states that are stable or nearly so in a larger supercell, of 144 atoms whose images lie 12.2 Å apart, and corrected them likewise. That changed their energies by −0.01 eV at +2. HSE06 wasn't run in that cell, and its energies at those charges are given the same changes. Any other charge takes the change of the nearest one that was repeated.", "As the Fermi level rises through the gap, the defect's charge goes from +2 to +1, then 0. (+2/+1) is shallow: no deeper state of its electron was found, and a hydrogen-like model with a calculated band mass of 0.63 free-electron masses binds it by roughly 0.017 eV. (+1/0) is shallow: no deeper state of its electron was found, and a hydrogen-like model with a calculated band mass of 0.63 free-electron masses binds it by under 0.01 eV. No negative state was found to be stable in the gap.", "Counting from the valence-band top, the study from r²SCAN's energies, in HSE06's gap of 3.63 eV on r²SCAN's structure, has (+2/+1) shallow, about 0.017 eV from the conduction-band bottom by a hydrogen-like model; (+1/0) shallow, under 0.01 eV from the conduction-band bottom by a hydrogen-like model.", "At a charge of +2, it has 5 O at 1.95 to 2.18 Å.", "In HSE06 some of the charge is in a band at a charge of +1, so that state is left out.", "The defect's own relaxation in HSE06 gained 0.02 eV at +2.", "No run was made at a negative charge, since the search stops where PBEsol shows no level of the defect's own for more electrons, so such a state isn't ruled out.", "These further numbers aren't settled. A state at a charge of +1 isn't counted, since some of the charge is in a band. If it is counted, then by HSE06's own states, at +2 and +1, (+2/+1) lies 0.29 eV inside the conduction band. The energy of so spread an electron depends on the cell. At its one k-point, the perfect crystal's lowest empty level lies 0.46 eV above the conduction-band bottom, and the electron gains up to 0.16 eV by exchange with itself.", "A shallow level's depth isn't the hybrid's own, since the model takes the mass and permittivity that the study in r²SCAN used. In such a compound of Ti, HSE06's gap may be too wide as well as too narrow, and the levels' depths err with it."], "on DD-RSH-CAM": ["Our DFT code then relaxed the perfect cell and two of the defect's structures in DD-RSH-CAM, on the same lattice. The perfect cell's atoms moved by up to 0.03 Å, which gained 0.21 eV, and the defect's structures were given the same moves beforehand. The valence-band top and the gap of 4.66 eV are DD-RSH-CAM's by our DFT code for the crystal's own cell, whose atoms were relaxed likewise, but on a k-mesh and with its symmetry kept. That widened the gap by 0.09 eV. DD-RSH-CAM's share of exact exchange falls from 100% at short range to 17% at long range, which is the inverse of the crystal's electronic permittivity, and is half way between at 0.3 Å. Where a band edge is made of d levels whose shell isn't full, DD-RSH-CAM's gap can be far too wide: by 1 to 3 eV in the monoxides from MnO to NiO (Liu et al., 2020, J. Phys.: Condens. Matter 32, 015502). In our tests it is 0.7 eV too wide in TiO₂, whose shell is empty, and in LiCoO₂, whose cobalt has no moment, it is 6.5 eV where HSE06 gives 4.2.", "At each structure's end our DFT code searched for a lower electronic state, with the net spin free. The atoms were held in that search, so it can miss a state that is lower only once they have moved. For the states that count it found none more than 0.03 eV lower.", "With r²SCAN, VASP also relaxed the states that are stable or nearly so in a larger supercell, of 144 atoms whose images lie 12.2 Å apart, and corrected them likewise. That changed their energies by −0.01 eV at +2. DD-RSH-CAM wasn't run in that cell, and its energies at those charges are given the same changes. Any other charge takes the change of the nearest one that was repeated.", "As the Fermi level rises through the gap, the defect's charge goes from +2 to +1, then 0. (+2/+1) lies 4.23 eV above the valence-band top and 0.43 eV below the conduction-band bottom. (+1/0) isn't settled: at a charge of 0, a further electron may well be held like the one before it, but this method can't show by how much. It isn't known whether the defect can turn negative.", "Counting from the valence-band top, the study from r²SCAN's energies, in HSE06's gap of 3.6 eV, has (+2/+1) shallow, about 0.017 eV from the conduction-band bottom by a hydrogen-like model; (+1/0) shallow, under 0.01 eV from the conduction-band bottom by a hydrogen-like model.", "At a charge of +2, it has 5 O at 1.94 to 2.19 Å. At a charge of +1, with one unpaired electron and 82% of the atoms' spin on one Ti, it has 5 O at 1.95 to 2.19 Å.", "The defect's own relaxation in DD-RSH-CAM gained 0.04 eV at +2 and 0.49 eV at +1.", "At a charge of +1 the defect can capture a hole from the valence-band top, which frees 4.23 eV. The atoms then move, by 1.1 amu^½ Å in mass-weighted distance, and give 0.94 eV to phonons, so the emission peaks at 3.29 eV. Of that relaxation, 0.30 eV is the correction for the cell's size, mostly for the ions' polarisation beyond it. The motion and its forces are only those within the cell. By the forces that set off that motion, the phonons' mean energy is 94 meV, and so the Huang–Rhys factor is 10. That makes the band 0.70 eV wide at half its height in the cold, and 0.72 eV at 300 K. The two states' parabolas cross 2.9 eV up, which is the classical barrier to capture without light. Any error in DD-RSH-CAM's gap passes into these energies. Stiff modes rule the phonons' mean energy, so the Huang–Rhys factor is a lower bound. This hybrid's light, as it's calculated here, wasn't checked against measurement."]}, "run_times": ["HSE06 single point, with a search for lower states, in our DFT code (72 atoms): 13 s on one H200.", "HSE06 relaxation, with a search for lower states, in our DFT code, 3 runs (72 to 73 atoms): 12 to 28 s each on one H200.", "HSE06 band edges of the host in our DFT code (6 atoms): 8 s on 16 vCPUs (AMD EPYC).", "HSE06 relaxation of the host's own cell in our DFT code (6 atoms): 70 s on 8 vCPUs (Intel Xeon).", "HSE06 band edges of the host in our DFT code (6 atoms): 18 s on 8 vCPUs (AMD EPYC).", "DD-RSH-CAM single point, with a search for lower states, in our DFT code, 2 runs (72 to 73 atoms): 11 to 23 s each on one H200.", "DD-RSH-CAM relaxation, with a search for lower states, in our DFT code, 3 runs (72 to 73 atoms): 13 to 65 s each on one H200.", "DD-RSH-CAM band edges of the host in our DFT code (6 atoms): 13 s on 16 vCPUs (AMD EPYC).", "DD-RSH-CAM relaxation of the host's own cell in our DFT code (6 atoms): 35 s on 8 vCPUs (AMD EPYC).", "DD-RSH-CAM band edges of the host in our DFT code (6 atoms): 32 s on 8 vCPUs (AMD EPYC).", "HSE06 single point of a reference in our DFT code (2 atoms): 28 s on 8 vCPUs (AMD EPYC).", "r²SCAN single point, with a search for lower states, in our DFT code, 2 runs (72 to 73 atoms): 39 to 57 s each on 8 vCPUs (AMD EPYC).", "r²SCAN single point of a reference in our DFT code (2 atoms): 6 s on 8 vCPUs (AMD EPYC)."]}